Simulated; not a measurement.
{"formula": "SrClF", "space_group": "P4/nmm", "property": "effective masses", "method": {"name": "r²SCAN without spin–orbit coupling or phonons, as the bare bands' conductivity masses, averaged over each edge's carriers at 300 K", "program": "The DFT code and BoltzTraP2 26.3.1", "known_error": "We have no test on bands as narrow as its holes', whose masses depend strongly on the functional, and whose real carriers often hop as small polarons, while in our tests the electrons' masses of 12 semiconductors were 8% off HSE06's."}, "notes": ["A carrier's mass is the harmonic mean over directions.", "The distance to the next band is the least at one k-point, among the states within 0.1 eV of the edge.", "The remaining notes are on the crystal's structure and ground state.", "The gap of a halide in r²SCAN is typically 25 to 35% too narrow, by our tests."], "structure": {"origin_choice": 2, "cell": {"a": 4.124, "c": 6.98}, "sites": [["Sr", "2c", 0.25, 0.25, 0.2002], ["Cl", "2c", 0.25, 0.25, 0.6453], ["F", "2a", 0.75, 0.25, 0]], "relaxed_in": "r²SCAN", "starting_structure": "a measured one from the Crystallography Open Database"}, "values": {"electron_mass_mₑ": 0.56, "electron_masses_by_direction_mₑ": {"in the ab plane": 0.47, "along c": 0.89}, "electron_density_of_states_mass_mₑ": 0.58, "effective_density_of_conduction_states_at_300_K_per_cm3": 1.1e+19, "conduction_bottom_at": "Γ", "distance_to_the_next_conduction_band_eV": 0.52, "hole_mass_mₑ": 5.7, "hole_masses_by_direction_mₑ": {"in the ab plane": 5.0, "along c": 7.7}, "hole_density_of_states_mass_mₑ": 9.5, "effective_density_of_valence_states_at_300_K_per_cm3": 7.3e+20, "valence_top_at": "Γ", "distance_to_the_next_valence_band_eV": 0.0}, "ground_state": {"method": "r²SCAN", "program": "dft", "energy_above_hull_meV_per_atom": 0, "magnetic_order": "none"}, "run_times": {"this_property": ["r²SCAN single point with band energies, 6 runs (6 atoms, 72 k-points): from 7 s (bands at 50 k-points) to 18 s (bands at 320 k-points) on 4 vCPUs (AMD EPYC), summing to 73 s.", "BoltzTraP2, band interpolation and Boltzmann transport (6 atoms, 4 bands, 390 irreducible k-points): 26 s on 4 vCPUs (AMD EPYC).", "Together these used 6.6 vCPU-minutes."]}}